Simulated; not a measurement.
{"series": "As on the Ga site of GaAs in a stack of HfO₂ on Ga-terminated GaAs(001), by its depth at interface 2, the lower cation-terminated (001) face of GaAs under HfO₂", "what_changes": "its depth, and with it the local bonds and strain, and the potential of any built-in field, which in a glass is an accident of this small cell", "about": "These values are gathered from the members' own records, and the series may have further members that aren't given here. A pair of members is compared in the methods that have both. The methods disagree on it if two put it in opposite orders, each by more than any stated margin, and it's otherwise too close to tell if one is within that margin. Signs are counted likewise. A percentage is null where the mean size is within the margin. Agreement between methods doesn't show that they're right.", "quantities": [{"quantity": "the level +2/+1, in eV over the valence edge of GaAs", "methods_and_checks": ["Plane-wave PAW DFT, with waves that fade out about a cutoff of 510 eV and end at 561, the one k-point (¼, ¼, ¼) and 0.01 eV of Gaussian smearing. The meta-GGA r²SCAN and the screened hybrid HSE06 each relaxed all the atoms, at a fixed lattice. Each cell is a periodic stack of 200 to 350 atoms or so, and a charge's images are corrected for in a model of layered dielectrics. Each charge has the lowest form that a search found near that site with the charge kept at the defect. Where a level lies outside the stack's gap, one of its charges is only metastable, and may lie several eV over a form that gives its carrier to the bands. A layer's band edges are calculated apart, in the same functional on a k-mesh, and lined up by the potential at its inner atoms. They are the bulk material's, and lack a thin layer's confinement, though a monolayer's are those of the lone sheet. A crystal's have r²SCAN's shift from spin–orbit coupling, which nothing else has, and a glass's lie in the tails of its bands. Against 10 measured levels of dangling bonds at Si and SiC under SiO₂, HSE06 was 0.58 eV off on average (28% of the gap). That failed our check, as it did no better between like cases than predicting no change. On Si its +1/0 levels were on average 0.31 eV too low (28%), and its 0/−1 levels 0.13 eV too high (12%). On SiC those of a C adatom over a second-layer C, which may not be the measured centre, were 2.01 eV too high (62%). Against 46 measured levels of main-group defects in bulk crystals, placed in the middle of such stacks' channels, HSE06 gave a value for 43, and was 0.13 eV off on average (7% of the gap). That missed our marks, but beat predicting no change between like cases. Against 24 measured levels of transition metals placed likewise, HSE06 was 0.18 eV off on average (13% of the gap). That passed our check. Against 9 measured levels in insulators, which are less surely assigned, HSE06 gave a value for 7, and was 0.54 eV off on average (8% of the insulator's calculated gap), mostly too low. That missed our marks, but beat predicting no change between like cases. Against 36 measured valence offsets at insulators, HSE06 was 0.73 eV off on average (36% of their size), mostly too low. That missed our marks, but beat predicting no change between like cases. HSE06's isotropic hyperfine couplings were a median of 22% from 9 measured ones. That missed our marks, but beat predicting no change between like cases."], "members": [{"member": "0.1 Å into the GaAs from interface 2, the lower cation-terminated (001) face of GaAs under HfO₂ (at Ga6, which was bonded to two As and two O)", "HSE06": 0.24, "HISS": 0.33, "TASK": 0.25, "r²SCAN": -0.07}, {"member": "3.3 Å into the GaAs from interface 2, the lower cation-terminated (001) face of GaAs under HfO₂ (at Ga21, which was bonded to four As)", "note": "In charge 0 and −2 the atoms ended in different forms in HSE06 and r²SCAN, so part of their difference is one of structure.", "HSE06": 0.25, "HISS": 0.45, "TASK": 0.19, "r²SCAN": -0.03}, {"member": "6.2 Å into the GaAs from interface 2, the lower cation-terminated (001) face of GaAs under HfO₂ (at Ga38, which was bonded to four As)", "HSE06": 0.36, "HISS": 0.55, "TASK": 0.32, "r²SCAN": 0.08}], "agreement": {"margin": 0.05, "HISS against HSE06": {"on_each_member's_sign": {"agree": 3, "disagree": 0}, "on_each_pair's_order": {"agree": 2, "disagree": 0, "too_close_to_tell": 1}, "mean_difference": 0.16, "mean_absolute_difference_as_percent_of_the_mean_size": 56.5, "mean_absolute_difference_in_changes_between_members_as_percent_of_their_mean_size": 91.7}, "TASK against HSE06": {"on_each_member's_sign": {"agree": 3, "disagree": 0}, "on_each_pair's_order": {"agree": 2, "disagree": 0, "too_close_to_tell": 1}, "mean_difference": -0.03, "mean_absolute_difference_as_percent_of_the_mean_size": 12.9, "mean_absolute_difference_in_changes_between_members_as_percent_of_their_mean_size": 58.3}, "r²SCAN against HSE06": {"on_each_member's_sign": {"agree": 1, "disagree": 1, "too_close_to_tell": 1}, "on_each_pair's_order": {"agree": 2, "disagree": 0, "too_close_to_tell": 1}, "mean_difference": -0.29, "mean_absolute_difference_as_percent_of_the_mean_size": 102.4, "mean_absolute_difference_in_changes_between_members_as_percent_of_their_mean_size": 25.0}}}, {"quantity": "the level +1/0, in eV over the valence edge of GaAs", "methods_and_checks": ["Plane-wave PAW DFT, with waves that fade out about a cutoff of 510 eV and end at 561, the one k-point (¼, ¼, ¼) and 0.01 eV of Gaussian smearing. The meta-GGA r²SCAN and the screened hybrid HSE06 each relaxed all the atoms, at a fixed lattice. Each cell is a periodic stack of 200 to 350 atoms or so, and a charge's images are corrected for in a model of layered dielectrics. Each charge has the lowest form that a search found near that site with the charge kept at the defect. Where a level lies outside the stack's gap, one of its charges is only metastable, and may lie several eV over a form that gives its carrier to the bands. A layer's band edges are calculated apart, in the same functional on a k-mesh, and lined up by the potential at its inner atoms. They are the bulk material's, and lack a thin layer's confinement, though a monolayer's are those of the lone sheet. A crystal's have r²SCAN's shift from spin–orbit coupling, which nothing else has, and a glass's lie in the tails of its bands. Against 10 measured levels of dangling bonds at Si and SiC under SiO₂, HSE06 was 0.58 eV off on average (28% of the gap). That failed our check, as it did no better between like cases than predicting no change. On Si its +1/0 levels were on average 0.31 eV too low (28%), and its 0/−1 levels 0.13 eV too high (12%). On SiC those of a C adatom over a second-layer C, which may not be the measured centre, were 2.01 eV too high (62%). Against 46 measured levels of main-group defects in bulk crystals, placed in the middle of such stacks' channels, HSE06 gave a value for 43, and was 0.13 eV off on average (7% of the gap). That missed our marks, but beat predicting no change between like cases. Against 24 measured levels of transition metals placed likewise, HSE06 was 0.18 eV off on average (13% of the gap). That passed our check. Against 9 measured levels in insulators, which are less surely assigned, HSE06 gave a value for 7, and was 0.54 eV off on average (8% of the insulator's calculated gap), mostly too low. That missed our marks, but beat predicting no change between like cases. Against 36 measured valence offsets at insulators, HSE06 was 0.73 eV off on average (36% of their size), mostly too low. That missed our marks, but beat predicting no change between like cases. HSE06's isotropic hyperfine couplings were a median of 22% from 9 measured ones. That missed our marks, but beat predicting no change between like cases."], "members": [{"member": "0.1 Å into the GaAs from interface 2, the lower cation-terminated (001) face of GaAs under HfO₂ (at Ga6, which was bonded to two As and two O)", "HSE06": 0.25, "HISS": 0.49, "TASK": 0.26, "r²SCAN": 0.01}, {"member": "3.3 Å into the GaAs from interface 2, the lower cation-terminated (001) face of GaAs under HfO₂ (at Ga21, which was bonded to four As)", "note": "In charge 0 and −2 the atoms ended in different forms in HSE06 and r²SCAN, so part of their difference is one of structure.", "HSE06": 0.61, "HISS": 0.75, "TASK": 0.5, "r²SCAN": 0.38}, {"member": "6.2 Å into the GaAs from interface 2, the lower cation-terminated (001) face of GaAs under HfO₂ (at Ga38, which was bonded to four As)", "HSE06": 0.74, "HISS": 0.96, "TASK": 0.75, "r²SCAN": 0.5}], "agreement": {"margin": 0.05, "HISS against HSE06": {"on_each_member's_sign": {"agree": 3, "disagree": 0}, "on_each_pair's_order": {"agree": 3, "disagree": 0}, "mean_difference": 0.2, "mean_absolute_difference_as_percent_of_the_mean_size": 37.5, "mean_absolute_difference_in_changes_between_members_as_percent_of_their_mean_size": 20.4}, "TASK against HSE06": {"on_each_member's_sign": {"agree": 3, "disagree": 0}, "on_each_pair's_order": {"agree": 3, "disagree": 0}, "mean_difference": -0.03, "mean_absolute_difference_as_percent_of_the_mean_size": 8.1, "mean_absolute_difference_in_changes_between_members_as_percent_of_their_mean_size": 24.5}, "r²SCAN against HSE06": {"on_each_member's_sign": {"agree": 2, "disagree": 0, "too_close_to_tell": 1}, "on_each_pair's_order": {"agree": 3, "disagree": 0}, "mean_difference": -0.237, "mean_absolute_difference_as_percent_of_the_mean_size": 44.4, "mean_absolute_difference_in_changes_between_members_as_percent_of_their_mean_size": 2.0}}}, {"quantity": "the level 0/−1, in eV over the valence edge of GaAs", "methods_and_checks": ["Plane-wave PAW DFT, with waves that fade out about a cutoff of 510 eV and end at 561, the one k-point (¼, ¼, ¼) and 0.01 eV of Gaussian smearing. The meta-GGA r²SCAN and the screened hybrid HSE06 each relaxed all the atoms, at a fixed lattice. Each cell is a periodic stack of 200 to 350 atoms or so, and a charge's images are corrected for in a model of layered dielectrics. Each charge has the lowest form that a search found near that site with the charge kept at the defect. Where a level lies outside the stack's gap, one of its charges is only metastable, and may lie several eV over a form that gives its carrier to the bands. A layer's band edges are calculated apart, in the same functional on a k-mesh, and lined up by the potential at its inner atoms. They are the bulk material's, and lack a thin layer's confinement, though a monolayer's are those of the lone sheet. A crystal's have r²SCAN's shift from spin–orbit coupling, which nothing else has, and a glass's lie in the tails of its bands. Against 10 measured levels of dangling bonds at Si and SiC under SiO₂, HSE06 was 0.58 eV off on average (28% of the gap). That failed our check, as it did no better between like cases than predicting no change. On Si its +1/0 levels were on average 0.31 eV too low (28%), and its 0/−1 levels 0.13 eV too high (12%). On SiC those of a C adatom over a second-layer C, which may not be the measured centre, were 2.01 eV too high (62%). Against 46 measured levels of main-group defects in bulk crystals, placed in the middle of such stacks' channels, HSE06 gave a value for 43, and was 0.13 eV off on average (7% of the gap). That missed our marks, but beat predicting no change between like cases. Against 24 measured levels of transition metals placed likewise, HSE06 was 0.18 eV off on average (13% of the gap). That passed our check. Against 9 measured levels in insulators, which are less surely assigned, HSE06 gave a value for 7, and was 0.54 eV off on average (8% of the insulator's calculated gap), mostly too low. That missed our marks, but beat predicting no change between like cases. Against 36 measured valence offsets at insulators, HSE06 was 0.73 eV off on average (36% of their size), mostly too low. That missed our marks, but beat predicting no change between like cases. HSE06's isotropic hyperfine couplings were a median of 22% from 9 measured ones. That missed our marks, but beat predicting no change between like cases."], "members": [{"member": "0.1 Å into the GaAs from interface 2, the lower cation-terminated (001) face of GaAs under HfO₂ (at Ga6, which was bonded to two As and two O)", "HSE06": 1.17, "HISS": 1.34, "TASK": 1.13, "r²SCAN": 0.9}, {"member": "3.3 Å into the GaAs from interface 2, the lower cation-terminated (001) face of GaAs under HfO₂ (at Ga21, which was bonded to four As)", "note": "In HSE06 these two charges are never the lowest together. In charge 0 and −2 the atoms ended in different forms in HSE06 and r²SCAN, so part of their difference is one of structure.", "HSE06": 1.45, "HISS": 1.71, "TASK": 1.49, "r²SCAN": 1.22}, {"member": "6.2 Å into the GaAs from interface 2, the lower cation-terminated (001) face of GaAs under HfO₂ (at Ga38, which was bonded to four As)", "HSE06": 1.63, "HISS": 1.88, "TASK": 1.58, "r²SCAN": 1.41}], "agreement": {"margin": 0.05, "HISS against HSE06": {"on_each_member's_sign": {"agree": 3, "disagree": 0}, "on_each_pair's_order": {"agree": 3, "disagree": 0}, "mean_difference": 0.227, "mean_absolute_difference_as_percent_of_the_mean_size": 16.0, "mean_absolute_difference_in_changes_between_members_as_percent_of_their_mean_size": 19.6}, "TASK against HSE06": {"on_each_member's_sign": {"agree": 3, "disagree": 0}, "on_each_pair's_order": {"agree": 3, "disagree": 0}, "mean_difference": -0.0167, "mean_absolute_difference_as_percent_of_the_mean_size": 3.1, "mean_absolute_difference_in_changes_between_members_as_percent_of_their_mean_size": 19.6}, "r²SCAN against HSE06": {"on_each_member's_sign": {"agree": 3, "disagree": 0}, "on_each_pair's_order": {"agree": 3, "disagree": 0}, "mean_difference": -0.24, "mean_absolute_difference_as_percent_of_the_mean_size": 16.9, "mean_absolute_difference_in_changes_between_members_as_percent_of_their_mean_size": 10.9}}}, {"quantity": "the level −1/−2, in eV over the valence edge of GaAs", "methods_and_checks": ["Plane-wave PAW DFT, with waves that fade out about a cutoff of 510 eV and end at 561, the one k-point (¼, ¼, ¼) and 0.01 eV of Gaussian smearing. The meta-GGA r²SCAN and the screened hybrid HSE06 each relaxed all the atoms, at a fixed lattice. Each cell is a periodic stack of 200 to 350 atoms or so, and a charge's images are corrected for in a model of layered dielectrics. Each charge has the lowest form that a search found near that site with the charge kept at the defect. Where a level lies outside the stack's gap, one of its charges is only metastable, and may lie several eV over a form that gives its carrier to the bands. A layer's band edges are calculated apart, in the same functional on a k-mesh, and lined up by the potential at its inner atoms. They are the bulk material's, and lack a thin layer's confinement, though a monolayer's are those of the lone sheet. A crystal's have r²SCAN's shift from spin–orbit coupling, which nothing else has, and a glass's lie in the tails of its bands. Against 10 measured levels of dangling bonds at Si and SiC under SiO₂, HSE06 was 0.58 eV off on average (28% of the gap). That failed our check, as it did no better between like cases than predicting no change. On Si its +1/0 levels were on average 0.31 eV too low (28%), and its 0/−1 levels 0.13 eV too high (12%). On SiC those of a C adatom over a second-layer C, which may not be the measured centre, were 2.01 eV too high (62%). Against 46 measured levels of main-group defects in bulk crystals, placed in the middle of such stacks' channels, HSE06 gave a value for 43, and was 0.13 eV off on average (7% of the gap). That missed our marks, but beat predicting no change between like cases. Against 24 measured levels of transition metals placed likewise, HSE06 was 0.18 eV off on average (13% of the gap). That passed our check. Against 9 measured levels in insulators, which are less surely assigned, HSE06 gave a value for 7, and was 0.54 eV off on average (8% of the insulator's calculated gap), mostly too low. That missed our marks, but beat predicting no change between like cases. Against 36 measured valence offsets at insulators, HSE06 was 0.73 eV off on average (36% of their size), mostly too low. That missed our marks, but beat predicting no change between like cases. HSE06's isotropic hyperfine couplings were a median of 22% from 9 measured ones. That missed our marks, but beat predicting no change between like cases."], "members": [{"member": "0.1 Å into the GaAs from interface 2, the lower cation-terminated (001) face of GaAs under HfO₂ (at Ga6, which was bonded to two As and two O)", "HSE06": 1.48, "HISS": 1.67, "TASK": 1.51, "r²SCAN": 1.26}, {"member": "3.3 Å into the GaAs from interface 2, the lower cation-terminated (001) face of GaAs under HfO₂ (at Ga21, which was bonded to four As)", "note": "In HSE06 these two charges are never the lowest together. In charge 0 and −2 the atoms ended in different forms in HSE06 and r²SCAN, so part of their difference is one of structure.", "HSE06": 1.12, "HISS": 1.4, "TASK": 1.09, "r²SCAN": 0.86}], "agreement": {"margin": 0.05, "HISS against HSE06": {"on_each_member's_sign": {"agree": 2, "disagree": 0}, "on_each_pair's_order": {"agree": 1, "disagree": 0}, "mean_difference": 0.235, "mean_absolute_difference_as_percent_of_the_mean_size": 18.1, "mean_absolute_difference_in_changes_between_members_as_percent_of_their_mean_size": 25.0}, "TASK against HSE06": {"on_each_member's_sign": {"agree": 2, "disagree": 0}, "on_each_pair's_order": {"agree": 1, "disagree": 0}, "mean_difference": 0.0, "mean_absolute_difference_as_percent_of_the_mean_size": 2.3, "mean_absolute_difference_in_changes_between_members_as_percent_of_their_mean_size": 16.7}, "r²SCAN against HSE06": {"on_each_member's_sign": {"agree": 2, "disagree": 0}, "on_each_pair's_order": {"agree": 1, "disagree": 0}, "mean_difference": -0.24, "mean_absolute_difference_as_percent_of_the_mean_size": 18.5, "mean_absolute_difference_in_changes_between_members_as_percent_of_their_mean_size": 11.1}}}, {"quantity": "the formation energy of charge +2, in eV, with atoms exchanged with their elements and the Fermi level at the valence edge of GaAs", "methods_and_checks": ["Plane-wave PAW DFT, with waves that fade out about a cutoff of 510 eV and end at 561, the one k-point (¼, ¼, ¼) and 0.01 eV of Gaussian smearing. The meta-GGA r²SCAN and the screened hybrid HSE06 each relaxed all the atoms, at a fixed lattice. Each cell is a periodic stack of 200 to 350 atoms or so, and a charge's images are corrected for in a model of layered dielectrics. Each charge has the lowest form that a search found near that site with the charge kept at the defect. Where a level lies outside the stack's gap, one of its charges is only metastable, and may lie several eV over a form that gives its carrier to the bands. A layer's band edges are calculated apart, in the same functional on a k-mesh, and lined up by the potential at its inner atoms. They are the bulk material's, and lack a thin layer's confinement, though a monolayer's are those of the lone sheet. A crystal's have r²SCAN's shift from spin–orbit coupling, which nothing else has, and a glass's lie in the tails of its bands. Against 10 measured levels of dangling bonds at Si and SiC under SiO₂, HSE06 was 0.58 eV off on average (28% of the gap). That failed our check, as it did no better between like cases than predicting no change. On Si its +1/0 levels were on average 0.31 eV too low (28%), and its 0/−1 levels 0.13 eV too high (12%). On SiC those of a C adatom over a second-layer C, which may not be the measured centre, were 2.01 eV too high (62%). Against 46 measured levels of main-group defects in bulk crystals, placed in the middle of such stacks' channels, HSE06 gave a value for 43, and was 0.13 eV off on average (7% of the gap). That missed our marks, but beat predicting no change between like cases. Against 24 measured levels of transition metals placed likewise, HSE06 was 0.18 eV off on average (13% of the gap). That passed our check. Against 9 measured levels in insulators, which are less surely assigned, HSE06 gave a value for 7, and was 0.54 eV off on average (8% of the insulator's calculated gap), mostly too low. That missed our marks, but beat predicting no change between like cases. Against 36 measured valence offsets at insulators, HSE06 was 0.73 eV off on average (36% of their size), mostly too low. That missed our marks, but beat predicting no change between like cases. HSE06's isotropic hyperfine couplings were a median of 22% from 9 measured ones. That missed our marks, but beat predicting no change between like cases."], "members": [{"member": "0.1 Å into the GaAs from interface 2, the lower cation-terminated (001) face of GaAs under HfO₂ (at Ga6, which was bonded to two As and two O)", "HSE06": 1.95, "HISS": 1.81, "r²SCAN": 2.46}, {"member": "3.3 Å into the GaAs from interface 2, the lower cation-terminated (001) face of GaAs under HfO₂ (at Ga21, which was bonded to four As)", "note": "In charge 0 and −2 the atoms ended in different forms in HSE06 and r²SCAN, so part of their difference is one of structure.", "HSE06": 1.55, "HISS": 1.36, "r²SCAN": 1.95}, {"member": "6.2 Å into the GaAs from interface 2, the lower cation-terminated (001) face of GaAs under HfO₂ (at Ga38, which was bonded to four As)", "HSE06": 1.5, "HISS": 1.34, "r²SCAN": 1.91}], "agreement": {"margin": 0.05, "all methods": {"on_each_member's_sign": {"agree": 3, "disagree": 0}, "on_each_pair's_order": {"agree": 2, "disagree": 0, "too_close_to_tell": 1}}, "HISS against HSE06": {"on_each_member's_sign": {"agree": 3, "disagree": 0}, "on_each_pair's_order": {"agree": 2, "disagree": 0, "too_close_to_tell": 1}, "mean_difference": -0.163, "mean_absolute_difference_as_percent_of_the_mean_size": 9.8, "mean_absolute_difference_in_changes_between_members_as_percent_of_their_mean_size": 11.1}, "r²SCAN against HSE06": {"on_each_member's_sign": {"agree": 3, "disagree": 0}, "on_each_pair's_order": {"agree": 2, "disagree": 0, "too_close_to_tell": 1}, "mean_difference": 0.44, "mean_absolute_difference_as_percent_of_the_mean_size": 26.4, "mean_absolute_difference_in_changes_between_members_as_percent_of_their_mean_size": 24.4}}}, {"quantity": "the formation energy of charge +1, in eV, with atoms exchanged with their elements and the Fermi level at the valence edge of GaAs", "methods_and_checks": ["Plane-wave PAW DFT, with waves that fade out about a cutoff of 510 eV and end at 561, the one k-point (¼, ¼, ¼) and 0.01 eV of Gaussian smearing. The meta-GGA r²SCAN and the screened hybrid HSE06 each relaxed all the atoms, at a fixed lattice. Each cell is a periodic stack of 200 to 350 atoms or so, and a charge's images are corrected for in a model of layered dielectrics. Each charge has the lowest form that a search found near that site with the charge kept at the defect. Where a level lies outside the stack's gap, one of its charges is only metastable, and may lie several eV over a form that gives its carrier to the bands. A layer's band edges are calculated apart, in the same functional on a k-mesh, and lined up by the potential at its inner atoms. They are the bulk material's, and lack a thin layer's confinement, though a monolayer's are those of the lone sheet. A crystal's have r²SCAN's shift from spin–orbit coupling, which nothing else has, and a glass's lie in the tails of its bands. Against 10 measured levels of dangling bonds at Si and SiC under SiO₂, HSE06 was 0.58 eV off on average (28% of the gap). That failed our check, as it did no better between like cases than predicting no change. On Si its +1/0 levels were on average 0.31 eV too low (28%), and its 0/−1 levels 0.13 eV too high (12%). On SiC those of a C adatom over a second-layer C, which may not be the measured centre, were 2.01 eV too high (62%). Against 46 measured levels of main-group defects in bulk crystals, placed in the middle of such stacks' channels, HSE06 gave a value for 43, and was 0.13 eV off on average (7% of the gap). That missed our marks, but beat predicting no change between like cases. Against 24 measured levels of transition metals placed likewise, HSE06 was 0.18 eV off on average (13% of the gap). That passed our check. Against 9 measured levels in insulators, which are less surely assigned, HSE06 gave a value for 7, and was 0.54 eV off on average (8% of the insulator's calculated gap), mostly too low. That missed our marks, but beat predicting no change between like cases. Against 36 measured valence offsets at insulators, HSE06 was 0.73 eV off on average (36% of their size), mostly too low. That missed our marks, but beat predicting no change between like cases. HSE06's isotropic hyperfine couplings were a median of 22% from 9 measured ones. That missed our marks, but beat predicting no change between like cases."], "members": [{"member": "0.1 Å into the GaAs from interface 2, the lower cation-terminated (001) face of GaAs under HfO₂ (at Ga6, which was bonded to two As and two O)", "HSE06": 2.2, "HISS": 2.15, "r²SCAN": 2.39}, {"member": "3.3 Å into the GaAs from interface 2, the lower cation-terminated (001) face of GaAs under HfO₂ (at Ga21, which was bonded to four As)", "note": "In charge 0 and −2 the atoms ended in different forms in HSE06 and r²SCAN, so part of their difference is one of structure.", "HSE06": 1.81, "HISS": 1.81, "r²SCAN": 1.93}, {"member": "6.2 Å into the GaAs from interface 2, the lower cation-terminated (001) face of GaAs under HfO₂ (at Ga38, which was bonded to four As)", "HSE06": 1.86, "HISS": 1.89, "r²SCAN": 1.99}], "agreement": {"margin": 0.05, "all methods": {"on_each_member's_sign": {"agree": 3, "disagree": 0}, "on_each_pair's_order": {"agree": 2, "disagree": 0, "too_close_to_tell": 1}}, "HISS against HSE06": {"on_each_member's_sign": {"agree": 3, "disagree": 0}, "on_each_pair's_order": {"agree": 2, "disagree": 0, "too_close_to_tell": 1}, "mean_difference": -0.00667, "mean_absolute_difference_as_percent_of_the_mean_size": 1.4, "mean_absolute_difference_in_changes_between_members_as_percent_of_their_mean_size": 20.5}, "r²SCAN against HSE06": {"on_each_member's_sign": {"agree": 3, "disagree": 0}, "on_each_pair's_order": {"agree": 2, "disagree": 0, "too_close_to_tell": 1}, "mean_difference": 0.147, "mean_absolute_difference_as_percent_of_the_mean_size": 7.5, "mean_absolute_difference_in_changes_between_members_as_percent_of_their_mean_size": 17.9}}}, {"quantity": "the formation energy of charge 0, in eV, with atoms exchanged with their elements", "methods_and_checks": ["Plane-wave PAW DFT, with waves that fade out about a cutoff of 510 eV and end at 561, the one k-point (¼, ¼, ¼) and 0.01 eV of Gaussian smearing. The meta-GGA r²SCAN and the screened hybrid HSE06 each relaxed all the atoms, at a fixed lattice. Each cell is a periodic stack of 200 to 350 atoms or so, and a charge's images are corrected for in a model of layered dielectrics. Each charge has the lowest form that a search found near that site with the charge kept at the defect. Where a level lies outside the stack's gap, one of its charges is only metastable, and may lie several eV over a form that gives its carrier to the bands. A layer's band edges are calculated apart, in the same functional on a k-mesh, and lined up by the potential at its inner atoms. They are the bulk material's, and lack a thin layer's confinement, though a monolayer's are those of the lone sheet. A crystal's have r²SCAN's shift from spin–orbit coupling, which nothing else has, and a glass's lie in the tails of its bands. Against 10 measured levels of dangling bonds at Si and SiC under SiO₂, HSE06 was 0.58 eV off on average (28% of the gap). That failed our check, as it did no better between like cases than predicting no change. On Si its +1/0 levels were on average 0.31 eV too low (28%), and its 0/−1 levels 0.13 eV too high (12%). On SiC those of a C adatom over a second-layer C, which may not be the measured centre, were 2.01 eV too high (62%). Against 46 measured levels of main-group defects in bulk crystals, placed in the middle of such stacks' channels, HSE06 gave a value for 43, and was 0.13 eV off on average (7% of the gap). That missed our marks, but beat predicting no change between like cases. Against 24 measured levels of transition metals placed likewise, HSE06 was 0.18 eV off on average (13% of the gap). That passed our check. Against 9 measured levels in insulators, which are less surely assigned, HSE06 gave a value for 7, and was 0.54 eV off on average (8% of the insulator's calculated gap), mostly too low. That missed our marks, but beat predicting no change between like cases. Against 36 measured valence offsets at insulators, HSE06 was 0.73 eV off on average (36% of their size), mostly too low. That missed our marks, but beat predicting no change between like cases. HSE06's isotropic hyperfine couplings were a median of 22% from 9 measured ones. That missed our marks, but beat predicting no change between like cases."], "members": [{"member": "0.1 Å into the GaAs from interface 2, the lower cation-terminated (001) face of GaAs under HfO₂ (at Ga6, which was bonded to two As and two O)", "HSE06": 2.44, "HISS": 2.64, "r²SCAN": 2.4}, {"member": "3.3 Å into the GaAs from interface 2, the lower cation-terminated (001) face of GaAs under HfO₂ (at Ga21, which was bonded to four As)", "note": "In charge 0 and −2 the atoms ended in different forms in HSE06 and r²SCAN, so part of their difference is one of structure.", "HSE06": 2.41, "HISS": 2.56, "r²SCAN": 2.31}, {"member": "6.2 Å into the GaAs from interface 2, the lower cation-terminated (001) face of GaAs under HfO₂ (at Ga38, which was bonded to four As)", "HSE06": 2.6, "HISS": 2.85, "r²SCAN": 2.49}], "agreement": {"margin": 0.05, "all methods": {"on_each_member's_sign": {"agree": 3, "disagree": 0}, "on_each_pair's_order": {"agree": 2, "disagree": 0, "too_close_to_tell": 1}}, "HISS against HSE06": {"on_each_member's_sign": {"agree": 3, "disagree": 0}, "on_each_pair's_order": {"agree": 2, "disagree": 0, "too_close_to_tell": 1}, "mean_difference": 0.2, "mean_absolute_difference_as_percent_of_the_mean_size": 8.1, "mean_absolute_difference_in_changes_between_members_as_percent_of_their_mean_size": 52.6}, "r²SCAN against HSE06": {"on_each_member's_sign": {"agree": 3, "disagree": 0}, "on_each_pair's_order": {"agree": 2, "disagree": 0, "too_close_to_tell": 1}, "mean_difference": -0.0833, "mean_absolute_difference_as_percent_of_the_mean_size": 3.4, "mean_absolute_difference_in_changes_between_members_as_percent_of_their_mean_size": 36.8}}}, {"quantity": "the formation energy of charge −1, in eV, with atoms exchanged with their elements and the Fermi level at the valence edge of GaAs", "methods_and_checks": ["Plane-wave PAW DFT, with waves that fade out about a cutoff of 510 eV and end at 561, the one k-point (¼, ¼, ¼) and 0.01 eV of Gaussian smearing. The meta-GGA r²SCAN and the screened hybrid HSE06 each relaxed all the atoms, at a fixed lattice. Each cell is a periodic stack of 200 to 350 atoms or so, and a charge's images are corrected for in a model of layered dielectrics. Each charge has the lowest form that a search found near that site with the charge kept at the defect. Where a level lies outside the stack's gap, one of its charges is only metastable, and may lie several eV over a form that gives its carrier to the bands. A layer's band edges are calculated apart, in the same functional on a k-mesh, and lined up by the potential at its inner atoms. They are the bulk material's, and lack a thin layer's confinement, though a monolayer's are those of the lone sheet. A crystal's have r²SCAN's shift from spin–orbit coupling, which nothing else has, and a glass's lie in the tails of its bands. Against 10 measured levels of dangling bonds at Si and SiC under SiO₂, HSE06 was 0.58 eV off on average (28% of the gap). That failed our check, as it did no better between like cases than predicting no change. On Si its +1/0 levels were on average 0.31 eV too low (28%), and its 0/−1 levels 0.13 eV too high (12%). On SiC those of a C adatom over a second-layer C, which may not be the measured centre, were 2.01 eV too high (62%). Against 46 measured levels of main-group defects in bulk crystals, placed in the middle of such stacks' channels, HSE06 gave a value for 43, and was 0.13 eV off on average (7% of the gap). That missed our marks, but beat predicting no change between like cases. Against 24 measured levels of transition metals placed likewise, HSE06 was 0.18 eV off on average (13% of the gap). That passed our check. Against 9 measured levels in insulators, which are less surely assigned, HSE06 gave a value for 7, and was 0.54 eV off on average (8% of the insulator's calculated gap), mostly too low. That missed our marks, but beat predicting no change between like cases. Against 36 measured valence offsets at insulators, HSE06 was 0.73 eV off on average (36% of their size), mostly too low. That missed our marks, but beat predicting no change between like cases. HSE06's isotropic hyperfine couplings were a median of 22% from 9 measured ones. That missed our marks, but beat predicting no change between like cases."], "members": [{"member": "0.1 Å into the GaAs from interface 2, the lower cation-terminated (001) face of GaAs under HfO₂ (at Ga6, which was bonded to two As and two O)", "HSE06": 3.61, "HISS": 3.98, "r²SCAN": 3.3}, {"member": "3.3 Å into the GaAs from interface 2, the lower cation-terminated (001) face of GaAs under HfO₂ (at Ga21, which was bonded to four As)", "note": "In charge 0 and −2 the atoms ended in different forms in HSE06 and r²SCAN, so part of their difference is one of structure.", "HSE06": 3.86, "HISS": 4.27, "r²SCAN": 3.53}, {"member": "6.2 Å into the GaAs from interface 2, the lower cation-terminated (001) face of GaAs under HfO₂ (at Ga38, which was bonded to four As)", "HSE06": 4.23, "HISS": 4.73, "r²SCAN": 3.9}], "agreement": {"margin": 0.05, "all methods": {"on_each_member's_sign": {"agree": 3, "disagree": 0}, "on_each_pair's_order": {"agree": 3, "disagree": 0}}, "HISS against HSE06": {"on_each_member's_sign": {"agree": 3, "disagree": 0}, "on_each_pair's_order": {"agree": 3, "disagree": 0}, "mean_difference": 0.427, "mean_absolute_difference_as_percent_of_the_mean_size": 10.9, "mean_absolute_difference_in_changes_between_members_as_percent_of_their_mean_size": 21.0}, "r²SCAN against HSE06": {"on_each_member's_sign": {"agree": 3, "disagree": 0}, "on_each_pair's_order": {"agree": 3, "disagree": 0}, "mean_difference": -0.323, "mean_absolute_difference_as_percent_of_the_mean_size": 8.3, "mean_absolute_difference_in_changes_between_members_as_percent_of_their_mean_size": 3.2}}}, {"quantity": "the formation energy of charge −2, in eV, with atoms exchanged with their elements and the Fermi level at the valence edge of GaAs", "methods_and_checks": ["Plane-wave PAW DFT, with waves that fade out about a cutoff of 510 eV and end at 561, the one k-point (¼, ¼, ¼) and 0.01 eV of Gaussian smearing. The meta-GGA r²SCAN and the screened hybrid HSE06 each relaxed all the atoms, at a fixed lattice. Each cell is a periodic stack of 200 to 350 atoms or so, and a charge's images are corrected for in a model of layered dielectrics. Each charge has the lowest form that a search found near that site with the charge kept at the defect. Where a level lies outside the stack's gap, one of its charges is only metastable, and may lie several eV over a form that gives its carrier to the bands. A layer's band edges are calculated apart, in the same functional on a k-mesh, and lined up by the potential at its inner atoms. They are the bulk material's, and lack a thin layer's confinement, though a monolayer's are those of the lone sheet. A crystal's have r²SCAN's shift from spin–orbit coupling, which nothing else has, and a glass's lie in the tails of its bands. Against 10 measured levels of dangling bonds at Si and SiC under SiO₂, HSE06 was 0.58 eV off on average (28% of the gap). That failed our check, as it did no better between like cases than predicting no change. On Si its +1/0 levels were on average 0.31 eV too low (28%), and its 0/−1 levels 0.13 eV too high (12%). On SiC those of a C adatom over a second-layer C, which may not be the measured centre, were 2.01 eV too high (62%). Against 46 measured levels of main-group defects in bulk crystals, placed in the middle of such stacks' channels, HSE06 gave a value for 43, and was 0.13 eV off on average (7% of the gap). That missed our marks, but beat predicting no change between like cases. Against 24 measured levels of transition metals placed likewise, HSE06 was 0.18 eV off on average (13% of the gap). That passed our check. Against 9 measured levels in insulators, which are less surely assigned, HSE06 gave a value for 7, and was 0.54 eV off on average (8% of the insulator's calculated gap), mostly too low. That missed our marks, but beat predicting no change between like cases. Against 36 measured valence offsets at insulators, HSE06 was 0.73 eV off on average (36% of their size), mostly too low. That missed our marks, but beat predicting no change between like cases. HSE06's isotropic hyperfine couplings were a median of 22% from 9 measured ones. That missed our marks, but beat predicting no change between like cases."], "members": [{"member": "0.1 Å into the GaAs from interface 2, the lower cation-terminated (001) face of GaAs under HfO₂ (at Ga6, which was bonded to two As and two O)", "HSE06": 5.09, "HISS": 5.65, "r²SCAN": 4.56}, {"member": "3.3 Å into the GaAs from interface 2, the lower cation-terminated (001) face of GaAs under HfO₂ (at Ga21, which was bonded to four As)", "note": "In charge 0 and −2 the atoms ended in different forms in HSE06 and r²SCAN, so part of their difference is one of structure.", "HSE06": 4.98, "HISS": 5.67, "r²SCAN": 4.39}], "agreement": {"margin": 0.05, "all methods": {"on_each_member's_sign": {"agree": 2, "disagree": 0}, "on_each_pair's_order": {"agree": 0, "disagree": 0, "too_close_to_tell": 1}}, "HISS against HSE06": {"on_each_member's_sign": {"agree": 2, "disagree": 0}, "on_each_pair's_order": {"agree": 0, "disagree": 0, "too_close_to_tell": 1}, "mean_difference": 0.625, "mean_absolute_difference_as_percent_of_the_mean_size": 12.4, "mean_absolute_difference_in_changes_between_members_as_percent_of_their_mean_size": 118.2}, "r²SCAN against HSE06": {"on_each_member's_sign": {"agree": 2, "disagree": 0}, "on_each_pair's_order": {"agree": 1, "disagree": 0}, "mean_difference": -0.56, "mean_absolute_difference_as_percent_of_the_mean_size": 11.1, "mean_absolute_difference_in_changes_between_members_as_percent_of_their_mean_size": 54.5}}}]}